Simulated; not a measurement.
{"formula": "BaYAuTe2Se", "space_group": "Cmcm", "property": "infrared spectrum", "method": {"name": "r²SCAN+rVV10, from the harmonic vibrations at Γ and the Born charges, with the response to a field in r²SCAN", "program": "dft", "known_error": "In our tests of r²SCAN on 200 measured infrared and Raman lines of 41 crystals, half of the frequencies were within 1.6% and nine in ten within 7%, soft ones worst, but no intensity was compared with a measurement."}, "notes": ["By symmetry, the optical modes are 5Ag + 4B1g + B2g + 5B3g, seen in Raman spectra alone; 6B1u + 6B2u + 4B3u, seen in infrared spectra alone; and 2Au, seen in neither.", "Only a few kinds of bond are examined in naming a mode's motion, so it may also stretch others.", "The lines are at their harmonic, transverse frequencies, and a negative one is imaginary. Stability away from Γ wasn't calculated. Intensities are areas, averaged over directions and for a mole of the formula as it's written. A relative one has the largest as 100, and is null where symmetry forbids the line. Brackets give the direction of the field that is absorbed. Only the main shares of the kinetic energy are given.", "The values leave out spin–orbit coupling.", "The remaining notes are on the crystal's structure and ground state.", "Without spin–orbit coupling, a narrow gap in r²SCAN+rVV10 of a compound of Sb, Te, Hg or Tl can be too wide as well as too narrow.", "With spin–orbit coupling a gap in r²SCAN+rVV10 is usually too narrow, so it needn't be nearer the real one than the gap without."], "caution": "Some of these results are doubtful; see the notes after them.", "values": {"infrared_active_lines": 16, "strongest_line_cm-1": 119, "its_intensity_km_per_mol": 421, "total_intensity_km_per_mol": 1275, "highest_polar_longitudinal_frequency_cm-1": 190, "lines": [{"frequency_cm-1": -18, "symmetry": "B3u (∥ a)", "relative_intensity": 0, "raman_active": false, "kinetic_energy": "Au 66%, Te 23%"}, {"frequency_cm-1": 7, "symmetry": "B1g", "relative_intensity": null, "raman_active": true, "kinetic_energy": "Au 93%"}, {"frequency_cm-1": 39, "symmetry": "B1u (∥ c)", "relative_intensity": 0, "raman_active": false, "kinetic_energy": "Au 45%, Te 22%, Y 21%"}, {"frequency_cm-1": 40, "symmetry": "B3g", "relative_intensity": null, "raman_active": true, "kinetic_energy": "Au 80%, Te 16%"}, {"frequency_cm-1": 46, "symmetry": "Au", "relative_intensity": null, "raman_active": false, "kinetic_energy": "Te 73%, Y 27%"}, {"frequency_cm-1": 46, "symmetry": "Ag", "relative_intensity": null, "raman_active": true, "kinetic_energy": "Au 81%"}, {"frequency_cm-1": 53, "symmetry": "B1u (∥ c)", "relative_intensity": 0, "raman_active": false, "kinetic_energy": "Y 37%, Te 32%, Ba 15%"}, {"frequency_cm-1": 58, "symmetry": "B2u (∥ b)", "relative_intensity": 0, "raman_active": false, "kinetic_energy": "Au 59%, Te 23%"}, {"frequency_cm-1": 60, "symmetry": "B1g", "relative_intensity": null, "raman_active": true, "kinetic_energy": "Ba 72%, Te 25%"}, {"frequency_cm-1": 67, "symmetry": "Ag", "relative_intensity": null, "raman_active": true, "kinetic_energy": "Ba 86%"}, {"frequency_cm-1": 80, "symmetry": "B3u (∥ a)", "relative_intensity": 2, "raman_active": false, "kinetic_energy": "Ba 75%"}, {"frequency_cm-1": 82, "symmetry": "B3g", "relative_intensity": null, "raman_active": true, "kinetic_energy": "Ba 68%, Te 29%"}, {"frequency_cm-1": 87, "symmetry": "B2u (∥ b)", "relative_intensity": 26, "raman_active": false, "kinetic_energy": "Ba 63%, Te 32%"}, {"frequency_cm-1": 90, "symmetry": "B1u (∥ c)", "relative_intensity": 4, "raman_active": false, "kinetic_energy": "Ba 55%, Te 23%"}, {"frequency_cm-1": 91, "symmetry": "B2g", "relative_intensity": null, "raman_active": true, "kinetic_energy": "Te 100%"}, {"frequency_cm-1": 100, "symmetry": "B1g", "relative_intensity": null, "raman_active": true, "kinetic_energy": "Te 74%, Ba 24%"}, {"frequency_cm-1": 107, "symmetry": "B3g", "relative_intensity": null, "raman_active": true, "kinetic_energy": "Te 64%, Ba 25%"}, {"frequency_cm-1": 112, "symmetry": "B2u (∥ b)", "relative_intensity": 9, "raman_active": false, "kinetic_energy": "Y 41%, Te 26%, Se 20%"}, {"frequency_cm-1": 117, "symmetry": "Ag", "relative_intensity": null, "raman_active": true, "kinetic_energy": "Te 91%"}, {"frequency_cm-1": 119, "symmetry": "B1u (∥ c)", "relative_intensity": 100, "raman_active": false, "kinetic_energy": "Te 36%, Y 31%, Se 16%"}, {"frequency_cm-1": 123, "symmetry": "Au", "relative_intensity": null, "raman_active": false, "kinetic_energy": "Y 73%, Te 27%"}, {"frequency_cm-1": 125, "symmetry": "B3u (∥ a)", "relative_intensity": 54, "raman_active": false, "kinetic_energy": "Y 59%, Te 33%"}, {"frequency_cm-1": 127, "symmetry": "Ag", "relative_intensity": null, "raman_active": true, "kinetic_energy": "Se 47%, Te 37%, Au 15%"}, {"frequency_cm-1": 135, "symmetry": "B3g", "relative_intensity": null, "raman_active": true, "kinetic_energy": "Te 66%, Se 22%", "motion": "stretches Au–Te"}, {"frequency_cm-1": 139, "symmetry": "B1g", "relative_intensity": null, "raman_active": true, "kinetic_energy": "Se 91%", "motion": "stretches Au–Se"}, {"frequency_cm-1": 141, "symmetry": "B3u (∥ a)", "relative_intensity": 53, "raman_active": false, "kinetic_energy": "Se 82%", "motion": "stretches Au–Se"}, {"frequency_cm-1": 142, "symmetry": "B1u (∥ c)", "relative_intensity": 10, "raman_active": false, "kinetic_energy": "Se 47%, Te 28%, Y 18%"}, {"frequency_cm-1": 145, "symmetry": "B2u (∥ b)", "relative_intensity": 2, "raman_active": false, "kinetic_energy": "Te 59%, Se 32%"}, {"frequency_cm-1": 151, "symmetry": "B3g", "relative_intensity": null, "raman_active": true, "kinetic_energy": "Se 68%, Te 25%"}, {"frequency_cm-1": 156, "symmetry": "Ag", "relative_intensity": null, "raman_active": true, "kinetic_energy": "Te 50%, Se 45%"}, {"frequency_cm-1": 157, "symmetry": "B2u (∥ b)", "relative_intensity": 2, "raman_active": false, "kinetic_energy": "Y 54%, Se 33%"}, {"frequency_cm-1": 164, "symmetry": "B1u (∥ c)", "relative_intensity": 3, "raman_active": false, "kinetic_energy": "Y 72%, Te 26%"}, {"frequency_cm-1": 171, "symmetry": "B2u (∥ b)", "relative_intensity": 35, "raman_active": false, "kinetic_energy": "Y 76%, Te 17%"}]}, "structure": {"cell": {"a": 4.404, "b": 14.758, "c": 10.931}, "sites": [["Ba", "4c", 0, 0.2613, 0.25], ["Y", "4a", 0, 0, 0], ["Au", "4c", 0, 0.5304, 0.25], ["Te", "8f", 0, 0.3569, 0.5513], ["Se", "4c", 0, 0.9268, 0.25]], "relaxed_in": "r²SCAN+rVV10", "starting_structure": "a calculated one from the Open Quantum Materials Database"}, "ground_state": {"method": "r²SCAN+rVV10", "program": "dft", "energy_above_hull_meV_per_atom": 39, "magnetic_order": "none"}, "notes_on_the_results": {"notes": ["The Born charges, as means over directions and each element's atoms, are 3.02 for Ba, 3.79 for Y, 0.80 for Au, −2.41 for Te and −2.79 for Se. A line's dipole needn't follow from the mean Born charges, since their principal values run from 2.41 to 4.55 for Y.", "The lowest vibration at Γ, at 18i cm⁻¹, is too near zero to tell whether the crystal would distort."]}, "run_times": {"this_property": ["r²SCAN+rVV10 finite-difference Γ-point phonons with their ground state, 2 runs (12 atoms): 3.2 min (80 k-points) and 4.2 min (288 k-points) on 16 vCPUs.", "r²SCAN DFPT permittivity and Born charges with their ground state (12 atoms, 80 k-points, further k-points of its own for the field's response): 95 s on 16 vCPUs (AMD EPYC).", "Together these used 2.4 vCPU-hours."]}}